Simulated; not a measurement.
{"formula": "Ba2YTaO6", "space_group": "Fm-3m", "property": "the electronic and static permittivities, Born charges and optical vibrations at Γ", "method": {"name": "the dielectric response, starting from the crystal as relaxed in PBE", "program": "our DFT code", "run_in": "PBE", "as_run": ["Our DFT code calculated the response to a field and the vibrations at Γ by perturbation theory in PBE, for the relaxed crystal."], "by_quantity": ["birefringence: PBE, of the electrons alone, at long wavelengths; in size", "refractive index: PBE, of the electrons alone, at long wavelengths"], "in_general": "Perturbation theory gives the electronic permittivity and, except in most magnets, the Born charges. Where it can't take the ground state's functional, another stands in. Harmonic vibrations give the ions' part. Against measurements, r²SCAN's electronic permittivity was typically 5% off (HSE06's 2%), at worst 31% high or 66% low, and the top frequency 3%. Across 120 crystals, r²SCAN's static permittivity was typically 4% off below 20, and 21% above. Our DFT code gives the electrons' response and force constants. A repeat uses VASP. Our own scripts take slopes where runs give only forces or Berry phases, impose symmetry and sum rules, find the modes, and apply Gonze and Lee's formulas."}, "notes": ["Our DFT code calculated the response to a field and the vibrations at Γ by perturbation theory in PBE, for the relaxed crystal."], "caution": "Some of these results are doubtful; see the notes after them.", "structure": {"cell": {"a": 8.511}, "sites": [["Ba", "8c", 0.25, 0.25, 0.25], ["Y", "4a", 0, 0, 0], ["Ta", "4b", 0.5, 0.5, 0.5], ["O", "24e", 0.264, 0, 0]], "relaxed_in": "PBE", "starting_structure": "a calculated one from the Materials Project"}, "values": {"electronic_permittivity": 4.6, "static_permittivity": null, "refractive_index": 2.144, "birefringence": 0, "lowest_optical_vibration_at_Γ_in_cm⁻¹": -86, "highest_vibration_at_Γ_without_the_longitudinal_shift_in_cm⁻¹": 792, "highest_vibration_at_Γ_with_the_longitudinal_shift_in_cm⁻¹": 792}, "notes_on_the_results": {"notes": ["Electronic permittivity ε∞, with the ions held: 4.60. Well below the gap and above the vibrations, the mean gives a refractive index of 2.144.", "Born charges in e, as means over directions: Ba +2.76, Y +4.71, Ta +6.64, O −2.81 (principal values −4.55, −1.95 and −1.95).", "The static permittivity is too unsure to count as a result. A vibration at Γ is imaginary, at 86i cm⁻¹, so in PBE the crystal would distort, unless zero-point motion or heat holds it. The ions' response holds only at a minimum. Moving the atoms along the vibration at 86i cm⁻¹ would lower the space group to I4/m, R-3 or C2/m, or further, depending on how its components are combined. As calculated, the static permittivity would be 65.1.", "Optical vibrations at Γ, without the longitudinal shift, in cm⁻¹: 86i (×3), 73* (×3), 85 (×3), 175 (×3), 192* (×3), 252* (×3), 363 (×3), 511* (×3), 547 (×2), 792. Those marked * are infrared-active. The lowest one's kinetic energy is 100% O, and the highest one's 100% O. With the field that a long polar wave brings, the polar vibrations reach 669 cm⁻¹ at most, so the highest frequency is still the 792 of one that isn't polar."], "on_the_method": {"caveats": ["The static permittivity is too unsure to count as a result. A vibration at Γ is imaginary, at 86i cm⁻¹, so in PBE the crystal would distort, unless zero-point motion or heat holds it."]}}, "run_times": {"this_calculation": ["Our DFT code, PBE DFPT Γ-point phonons, permittivity and Born charges with their ground state (10 atoms, 4×4×4 k-mesh, 4×4×4 k-mesh for the field's response in a reduced basis): 91 s on 4 vCPUs (Intel Xeon)."]}}